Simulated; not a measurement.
{"formula": "ScSbTe3", "space_group": "Pnma", "property": "doping limits", "method": {"name": "r²SCAN+rVV10 supercells of the charged native defects, at one k-point, corrected for their size, and set against HSE06's band edges", "program": "VASP 6.6.1, with our DFT code for the band edges and the permittivity, and pydefect 0.10.1 for the correction", "known_error": "Where two crystals' limits differed by 0.75 eV or more, the one with the lower value had reached the higher measured carrier density in 26 of 26 p-type pairs, mostly against three oxides, and 36 of 47 n-type ones, and in wide gaps the limits can be too hopeful by 0.7 eV or more."}, "notes": ["The limits are from vacancies of Sc, Sb and Te; interstitial Sc, Sb and Te; the antisites Te on Sc, Te on Sb, Sc on Te, Sb on Sc and Sb on Te. Net charges are in brackets, with any spin. With its electrons paired, each is taken at its usual charges, or, if it has none, at growing charges of both signs, up to one that is too great for it, and beyond 4 only as far as its ions' full charges lead. Unpaired electrons are tried where one of those states has a level for them. A listed state needn't be the defect's stable one anywhere in the gap, and at a high charge may include carriers that the host traps beside it. The supercell has 60 atoms, and its images lie 10.5 Å apart. There, at one mean-value k-point, away from Γ, VASP relaxed 73 defect structures with PBEsol, and then, with r²SCAN+rVV10, each defect's best at each charge that it held. A relaxation stops, often at its first step in the second functional, once it is predicted to gain under 4 meV more in the first or 8 meV in the second, and that gain is counted. One that runs out of steps may have up to 50 meV left. The size correction (after Kumagai and Oba) uses a static permittivity of 19 to 35 by axis.", "A limit is the Fermi level at which the first of these native defects costs nothing, and says nothing of whether a dopant dissolves or is shallow.", "The remaining notes are on the crystal's structure and ground state.", "Without spin–orbit coupling, a narrow gap in r²SCAN+rVV10 of a compound of Sb, Te, Hg or Tl can be too wide as well as too narrow.", "With spin–orbit coupling a gap in r²SCAN+rVV10 is usually too narrow, so it needn't be nearer the real one than the gap without."], "caution": "Some of these results are doubtful; see the notes after them.", "structure": {"cell": {"a": 10.54, "b": 4.187, "c": 14.708}, "sites": [["Sc", "4c", 0.1518, 0.25, 0.0357], ["Sb", "4c", 0.047, 0.25, 0.6447], ["Te", "4c", 0.1666, 0.25, 0.4688], ["Te", "4c", 0.2885, 0.25, 0.2102], ["Te", "4c", 0.4944, 0.25, 0.6212]], "relaxed_in": "r²SCAN+rVV10", "starting_structure": "a calculated one from the Alexandria database"}, "values": {"host_band_gap_eV": 1.15, "p_type_limit_above_valence_band_eV": -0.21, "n_type_limit_below_conduction_band_eV": 0.22, "growth_for_these_limits": "the best for each doping"}, "ground_state": {"method": "r²SCAN+rVV10", "program": "our DFT code", "energy_above_hull_meV_per_atom": 21, "magnetic_order": "none"}, "notes_on_the_results": {"notes": ["Aligned by the mean electrostatic potential, HSE06's valence-band top lies 0.16 eV below r²SCAN+rVV10's, and its conduction-band bottom 0.17 eV above r²SCAN+rVV10's, whose gap is 0.83 eV with the supercell's settings. These values leave out spin–orbit coupling, which narrows the ground state's gap by 0.16 eV. The chemical potentials are bounded by the crystal's competing phases, calculated in our DFT code with r²SCAN+rVV10 at 0 K. Any lower form of its own formula is ignored. These energies put the crystal 21 meV per atom above its competing phases of other formulas, which is within the functional's error, so it is taken as level with them, which narrows the chemical potentials' range or fixes them.", "p-type limit: −0.21 eV, counted from the valence-band top into the gap, and so inside the band. Only with the Fermi level there would interstitial Sb (3+) and Te on Sc (+) cost nothing. By HSE06's edges that is too near the edge to tell whether p-type doping is hindered. This is with chemical potentials, counted from the elements at 0 K, of −3.53 eV for Sc, −0.25 eV for Sb and −0.05 eV for Te, in equilibrium with solid Sb₂Te₃ from the Materials Project and solid Sc₂Te₃ from the Materials Project.", "In that growth, with the Fermi level at the valence-band top, the formation energies, in the order in which the donors would pin it, are 0.63 eV for interstitial Sb (3+), 0.21 eV for Te on Sc (+), 0.81 eV for interstitial Sc (3+), 0.43 eV for Te on Sb (+), 1.09 eV for interstitial Sb (2+, spin 1/2), 1.29 eV for the Te vacancy (2+), 1.41 eV for interstitial Sc (2+, spin 1/2), 4.53 eV for Sc on Te (5+), 2.75 eV for Sc on Te (3+), 4.35 eV for Sc on Te (4+, spin 1/2), 2.52 eV for Sc on Te (2+, spin 1/2) and 2.42 eV for Sc on Te (+). Where a defect costs more at a greater charge, by these energies it never takes that charge with the Fermi level in the gap. Interstitial Sb (3+) has 5 Te at 2.90 to 3.11 Å, 1 Sb at 3.24 Å and 1 Sc at 3.25 Å.", "n-type limit: 0.22 eV, counted from the conduction-band bottom into the gap. With the Fermi level there, the Sb vacancy (3−) costs nothing. By HSE06's edges that is too near the edge to tell whether n-type doping is hindered. This is with chemical potentials, counted from the elements at 0 K, of −3.28 eV for Sc, 0.00 eV for Sb and −0.21 eV for Te, in equilibrium with elemental Sb, solid Sb₂Te₃ from the Materials Project and solid Sc₂Te₃ from the Materials Project.", "In that growth, with the Fermi level at the conduction-band bottom, the formation energies, in the order in which the acceptors would pin it, are −0.65 eV for the Sb vacancy (3−), −0.35 eV for the Sc vacancy (3−), −0.09 eV for Sb on Te (−), 0.38 eV for the Te vacancy (2−), 0.44 eV for the Sc vacancy (2−, spin 1/2), 1.23 eV for Te on Sc (2−, spin 1/2), 2.60 eV for Sc on Te (4−, spin 1/2), 1.43 eV for interstitial Te (2−), 2.49 eV for Sc on Te (3−, spin 1), 0.88 eV for the Te vacancy (−, spin 1/2), 1.17 eV for Te on Sc (−), 2.61 eV for Sc on Te (2−, spin 1/2) and 2.57 eV for Sc on Te (−). Where a defect costs more at a greater charge, by these energies it never takes that charge with the Fermi level in the gap. Around the Sb vacancy (3−), its 6 nearest Te (at first 2.88 to 3.50 Å away) move by under 0.05 Å on average.", "Interstitial Sb (5+), interstitial Sb (4+), Te on Sc (3+), Te on Sc (2+), Sb on Sc (2+) and Sb on Sc (+) are left out, since each doesn't hold that charge here, and takes electrons from the valence band or from distant atoms. Te on Sc (3−) is left out, since it doesn't hold that charge here, and gives electrons to the conduction band or to distant atoms. Whether a defect holds a charge was tested only in PBEsol or r²SCAN, so a state that is left out might be held with the Fermi level between r²SCAN's band edge and HSE06's. The p-type limit lies beyond r²SCAN's own band edge, so such a state could pin the Fermi level sooner. A hole or an electron in a wide orbital that is made of a band's own states is taken to move with that band's edge from r²SCAN to HSE06. The formation energies above include that change, which is 0.31 eV for Sc on Te (3+), 0.16 eV for Sc on Te (2+, spin 1/2), 0.16 eV for the Sc vacancy (2−, spin 1/2), 0.17 eV for Te on Sc (2−, spin 1/2), 0.17 eV for Sc on Te (3−, spin 1), 0.17 eV for Sc on Te (2−, spin 1/2) and 0.33 eV for Sc on Te (4−, spin 1/2).", "The remaining notes are on the crystal's structure and ground state.", "The ground state's band edges weren't searched for again with spin–orbit coupling, so its gap with that may be too wide."]}, "run_times": {"this_property": ["Our DFT code, r²SCAN single point, 2 runs (20 atoms): 11 s (16 k-points) and 35 s (60 k-points) on 4 vCPUs.", "Our DFT code, r²SCAN single point with band energies, 2 runs (20 atoms, 48 k-points): 9 s (bands at 12 k-points) and 27 s (bands at 75 k-points) on 16 vCPUs (AMD EPYC).", "Our DFT code, r²SCAN single point with band energies (20 atoms, 32 k-points, bands at 4 k-points): 28 s on 4 vCPUs (Intel Xeon 6975P-C).", "Our DFT code, HSE06 single point with band energies (20 atoms, 24 k-points, bands at 5 k-points): 6.2 min on 32 vCPUs (AMD EPYC).", "Our DFT code, r²SCAN DFPT Γ-point phonons, permittivity and Born charges with their ground state (20 atoms, 48 k-points, 180-point k-mesh for the density and further k-points of its own for the field's response): 19 s on one H100 GPU.", "Our DFT code, r²SCAN DFPT Γ-point phonons with their ground state (20 atoms, 144 k-points): 6.0 min on 16 vCPUs (AMD EPYC).", "pydefect, finite-size charge corrections, 99 runs: 2 to 3 s each on 4 vCPUs, summing to 3.5 min.", "Its runs, timed or not, include those on the perfect crystal, and any on an element, but not those behind its hull of competing phases."]}}